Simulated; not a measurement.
{"formula": "CaGa2As2", "space_group": "P6_3/mmc", "property": "relaxed structure and formation energy", "method": {"name": "r²SCAN", "program": "dft", "known_error": "On compounds other than oxides and halides in our tests, it missed measured formation enthalpies by 0.06 eV per atom and volumes by 1.6% on average. Its competing phases and elements may have used one too. Put on one zero, their energies agreed within 0.13 meV per atom in nine of ten, but about one magnetic run in fifty ended in another state."}, "notes": ["A learned potential took the relaxation's first steps, and DFT finished it. No distortion of lower symmetry was looked for, except any that an order of spins or orbitals brings, so the crystal may be unstable against one.", "The hull is built from a list of measured and predicted phases of these elements, in the same method. Most of those were relaxed by a learned potential and then loosely by DFT, which in a few left the potential's cell as it was.", "The formation energy is relative to fcc Ca, α-Ga and black As (not its usual form)."], "caution": "Some of these results are doubtful; see the notes after them.", "values": {"formation_energy_eV_per_atom": -0.777, "energy_above_hull_meV_per_atom": 0, "cohesive_energy_eV_per_atom": 3.48, "band_gap_eV": 0.27, "gap_is_direct": false, "least_direct_gap_eV": 0.44, "density_g_per_cm3": 4.78, "volume_Å3_per_atom": 22.89, "magnetic_order": "none", "dimensions_of_bonding": 3, "is_polar": false, "nearest_neighbours_Å": {"Ga–Ga": 2.45, "Ga–As": 2.52, "Ca–As": 3.0}, "neighbours": {"Ca": "6 As at 3.00 Å [CaAs₆ octahedron, angles 83 to 97°]", "Ga": "1 Ga at 2.45 Å and 3 As at 2.52 Å [GaAs₃, with angles of 104°]", "As": "3 Ga at 2.52 Å and 3 Ca at 3.00 Å"}, "shortest_distances_of_other_pairs_Å": {"Ca–Ga": 3.74, "Ca–Ca": 3.97}, "lowest_mixture_of_other_formulas": [{"formula": "CaGaAs", "space_group": "Cmcm", "share_of_atoms": 0.6, "formation_energy_eV_per_atom": -0.956, "structure_is_by_analogy": true}, {"formula": "GaAs", "space_group": "F-43m", "share_of_atoms": 0.4, "formation_energy_eV_per_atom": -0.454, "structure_is_from": "the Materials Project"}], "energy_above_that_mixture_meV_per_atom": -22}, "measured": ["Measured on CaGa2As2 (trigonal): density 4.793 g/cm³ (200 K, calculated from X-ray cell)."], "structure": {"cell": {"a": 3.975, "c": 16.729}, "sites": [["Ca", "2a", 0, 0, 0], ["Ga", "4f", "1/3", "2/3", 0.1769], ["As", "4f", "1/3", "2/3", 0.6153]], "relaxed_in": "r²SCAN", "before_relaxation": {"source": "a guess, made by putting other elements into another crystal's structure, and relaxing or resizing it with learned potentials", "space_group": "P6_3/mmc", "cell": {"a": 3.982, "c": 16.752}, "sites": [["Ca", "2a", 0, 0, 0], ["Ga", "4f", "1/3", "2/3", 0.1768], ["As", "4f", "1/3", "2/3", 0.6153]]}}, "notes_on_the_results": {"notes": ["With a gap as narrow as this crystal's, r²SCAN can put the wrong valley lowest, as it does in Ge.", "Through its 6 As, Ca shares edges with 6 Ca and 6 Ga, and corners with 6 Ga. Through its 3 As, Ga shares edges with 3 Ca, and corners with 3 Ca and 6 Ga (Ga–As–Ga 104°).", "Another structure of this formula, one from the Materials Project in space group R-3m, lies 2 meV per atom above the crystal, which counts as a tie, and has nearly the same volume.", "The relaxed crystal is itself among the listed phases, one built by analogy with a form of CaGa₂P₂.", "No moments survive from a start with parallel spins.", "The band gap is indirect, from Γ to M. The least direct gap lies at Γ.", "In r²SCAN, a gap as narrow as this crystal's is often half the real one, or less."]}, "run_times": {"relaxation_and_ground_state": ["The learned potential PET-MAD, first guess at the structure, which DFT may not use (10 atoms): 9 s on 4 vCPUs (Intel Xeon).", "r²SCAN single point, 4 runs (10 atoms): from 9 s (98 k-points, light settings) to 13 s (72 k-points, spin-polarised) on 4 vCPUs (AMD EPYC), summing to 45 s.", "r²SCAN relaxation (10 atoms, 128 k-points, 4 steps): 17 s on 4 vCPUs (AMD EPYC).", "r²SCAN single point with band energies, 2 runs (10 atoms, 128 k-points): 16 s (bands at 8 k-points) and 21 s (bands at 78 k-points) on 4 vCPUs (AMD EPYC).", "Together these used 7.2 vCPU-minutes."]}}